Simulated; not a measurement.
{"material": "amorphous TiO₂", "defect": "C in place of O", "method": "These results are calculated by density functional theory, in the hybrid HSE06 unless a key names another functional. The film is modelled by 6 periodic cells, with no surface, which were chosen from 8 for a low energy and a wide gap. First the learned potential PET-MAD-S 1.6 quenched them from the melt at about 50 K/ps, with springs to keep hot anions from pairing. r²SCAN then aged each by keeping whichever of over 100 local disturbances lowered it, and r²SCAN+rVV10 relaxed it to zero stress. Plain r²SCAN then relaxed its atoms once more. Each site is a random O atom of a cell. The film only relaxes about the defect, and isn't melted or annealed with it, so an impurity that was there during growth may be bonded otherwise. Our plane-wave PAW DFT code relaxed each charge at fixed volume and spin, first in r²SCAN (500 eV) from distorted starts and from the neighbouring charges' structures, and then in HSE06 (450 eV) from the best of those, at Γ. Spin–orbit coupling and zero-point motion are left out. Charged cells have Kumagai and Oba's correction, and vertical levels that of Gake et al., both in our own code, with the film's dielectric constants from perturbation theory in r²SCAN, at Γ in one to three of its cells.", "known_error": "In our tests, mostly on vacancies, H and main-group guests in oxides and nitrides, a site's thermodynamic level in HSE06 moved by 0.05 eV in VASP at the same structures (root mean square), by 0.2 in a cell four times as large, and by 0.2 with 60% more starts, which moved a mean of six sites by 0.1. Most hardly moved, and a few by 1 eV or more. Those starts moved HSE06's vertical levels by 0.4 eV, and formation energies in both HSE06 and r²SCAN by 0.2, apart from two sites in Si₃N₄. Where we compared them, HSE06's gaps of such cells lay from about 1.5 eV under measured ones (SiO₂ and AlN) to about 1 over (Nb₂O₅), so whether a level near an edge is in a real film's gap isn't settled.", "check_against_measurements": "In HSE06, eleven vertical levels in amorphous oxides were 0.9 eV from measured absorption, photoemission and detrapping energies (root mean square), which misses our bar of 0.6, though an absorption also has the attraction that these leave out. The error in a change was 1.2 eV, against 2.1 for predicting none. HSE06's thermodynamic levels in two silicate glasses failed against redox potentials in melts: under 80% of pairs were in order, and changes were worse than predicting none. A melt compensates each charge and these cells don't, and the errors follow the defect's charge, by about 1 eV for each unit.", "definitions": "A level is the Fermi level at which two relaxed charges are equal in energy, whatever barrier lies between them. A vertical level keeps the atoms of its first charge, and has no attraction between electron and hole. Each method's edges are its own highest filled and lowest empty levels of the same cell with nothing added. They can be tail states, and they and the film's own traps can lie on the miscoordinated atoms that a fast quench leaves. U is the level at which a charge gains an electron less that at which it loses one. It is given only at sites where every carrier is on or beside the defect, so its mean needn't be the difference of the mean levels. A carrier counts as spread if under about half of it lies in a sphere of 15 atoms' volume. So small a cell can't hold a shallow, hydrogen-like state. A state with no unpaired electron is spin-restricted. Each method has its own state of each charge, which is the lowest that it found, except that one with a spread carrier has to be 0.7 eV lower to count, and one with a carrier trapped elsewhere 0.5 eV. Charges that weren't tried can be lower, as the film itself can trap further carriers. A bond is any contact within 0.45 Å of the covalent radii's sum that no third atom bridges at over 80°. Formation energies have the Fermi level at the method's own valence edge, and exchange atoms with graphite and O₂ molecules. They leave out what the glass itself gained, where undoing the defect shows a gain. An atom's spin or share is that in its Voronoi cell.", "charges_tried": ["+2", "+1", "0", "−1", "−2"], "site": "5 of 6", "place_angstrom": [6.67, 7.08, 6.96], "bonds_of_the_O_that_was_there_in_r2scan": "Ti at 1.89, Ti at 1.92, Ti at 2.06 Å", "the_host_cells_atoms_by_number_of_bonds_in_r2scan": {"O": {"2": 16, "3": 49, "4": 7}, "Ti": {"5": 12, "6": 21, "7": 3}}, "structure_before_relaxing_made_from_the_r2scan_host": {"lattice_angstrom": [[10.598, 0.088, -0.123], [0.089, 10.547, -0.091], [-0.128, -0.089, 11.126]], "positions_angstrom": {"O1": [3.13, 9.48, 5.54], "O2": [3.75, 8.34, 9.42], "O3": [0.63, 1.91, 8.08], "O4": [7.34, 2.26, 3.4], "O5": [7.53, 2.37, 9.15], "O6": [6.27, 10.16, 5.37], "O7": [8.81, 9.53, 0.02], "O8": [8.12, 7.13, 4.63], "O9": [8.92, 0.26, 5.01], "O10": [9.63, 1.46, 10.42], "O11": [5.44, 4.07, 9.72], "O12": [1.95, 5.38, 2.14], "O13": [5.39, 8.2, 3.67], "O14": [3.64, 4.04, 0.66], "O15": [0.79, 0.66, 3.8], "O16": [9.02, 5.43, 6.49], "O17": [6.1, 1.52, 6.97], "O18": [10.34, 7.64, 5.94], "O19": [7.91, 5.31, 10.35], "O20": [2.17, 3.1, 3.22], "O21": [5.11, 6.12, 11.08], "O22": [2.23, 6.89, 5.01], "O23": [5.13, 3.42, 3.04], "O24": [3.52, 4.98, 4.67], "O25": [7.21, 5.79, 2.03], "O26": [8.35, 9.03, 6.47], "O27": [0.64, 10.0, 6.58], "O28": [6.01, 10.56, 2.42], "O29": [3.5, 0.93, 7.66], "O30": [9.66, 4.08, 8.82], "O31": [0.9, 4.98, 6.38], "O32": [2.56, 6.31, 10.87], "O33": [4.18, 6.16, 2.51], "O34": [1.37, 2.35, 0.89], "O35": [4.38, 1.67, 1.07], "O36": [5.25, 1.43, 9.38], "O37": [9.12, 7.21, 8.45], "O38": [0.69, 5.95, 9.11], "O39": [3.6, 5.98, 8.48], "O40": [7.16, 1.04, 0.64], "O41": [3.0, 0.09, 2.86], "O42": [9.89, 7.13, 0.0], "O43": [0.43, 8.78, 4.14], "O44": [6.05, 5.76, 4.3], "O45": [0.76, 10.27, 1.14], "O46": [2.78, 3.23, 9.5], "O47": [1.81, 7.35, 7.38], "O48": [5.58, 9.85, 10.35], "O49": [8.08, 4.43, 4.51], "O50": [7.53, 10.13, 8.44], "O51": [6.28, 7.63, 9.26], "O52": [3.29, 3.84, 7.0], "O53": [4.33, 6.8, 6.23], "O54": [10.52, 4.6, 0.42], "O55": [8.95, 1.49, 7.19], "O56": [2.75, 0.55, 10.2], "O57": [6.61, 8.27, 1.22], "O58": [4.0, 8.55, 0.94], "O59": [9.91, 2.73, 2.27], "O60": [2.97, 8.24, 3.13], "O61": [1.12, 8.0, 1.58], "O62": [0.93, 8.61, 9.83], "O63": [8.27, 8.79, 3.0], "O64": [1.73, 1.91, 5.9], "O65": [6.5, 4.29, 7.0], "O66": [9.08, 0.44, 2.24], "O67": [4.9, 9.3, 7.54], "O68": [9.97, 2.68, 5.0], "O69": [6.81, 3.5, 1.24], "O70": [4.1, 1.34, 4.84], "O71": [-0.13, 4.94, 3.57], "Ti72": [7.53, 0.26, 6.55], "Ti73": [-0.62, 4.42, 5.19], "Ti74": [2.81, 5.58, 6.51], "Ti75": [0.62, 4.04, 2.14], "Ti76": [2.39, 1.54, 4.17], "Ti77": [2.83, 2.16, 11.14], "Ti78": [10.36, 1.41, 0.96], "Ti79": [6.63, 4.93, 0.08], "Ti80": [4.56, 0.14, 6.1], "Ti81": [7.0, 7.32, 3.13], "Ti82": [5.91, 1.85, 1.92], "Ti83": [4.88, 7.5, 7.9], "Ti84": [9.0, 1.65, 3.63], "Ti85": [9.2, 8.66, 4.8], "Ti86": [9.77, 5.48, 10.18], "Ti87": [9.52, 2.36, 8.8], "Ti88": [4.16, 10.36, 9.14], "Ti89": [2.43, 2.4, 7.66], "Ti90": [1.58, 8.54, 5.8], "Ti91": [3.72, 4.79, 10.17], "Ti92": [6.8, 0.66, 9.95], "Ti93": [6.84, 4.29, 3.14], "Ti94": [7.78, 9.87, 1.47], "Ti95": [1.46, 9.57, 2.8], "Ti96": [2.67, 6.98, 1.54], "Ti97": [10.57, 8.75, 0.02], "Ti98": [10.46, 6.39, 7.28], "Ti99": [7.19, 5.58, 5.88], "Ti100": [4.5, 9.42, 2.48], "Ti101": [0.01, 1.09, 6.36], "Ti102": [2.07, 7.3, 9.3], "Ti103": [7.72, 8.19, 8.07], "Ti104": [3.97, 6.92, 4.31], "Ti105": [6.11, 2.94, 8.19], "Ti106": [3.55, 4.41, 2.94], "Ti107": [5.35, 7.99, 10.91], "C108": [6.67, 7.08, 6.96]}}, "gap_in_hse06_ev": 4.22, "gap_in_r2scan_ev": 2.98, "levels": [{"charges": "+2/+1", "above_valence_edge_in_hse06_ev": 2.98, "below_conduction_edge_in_hse06_ev": 1.24, "above_valence_edge_in_r2scan_ev": 2.16}, {"charges": "+1/0", "above_valence_edge_in_hse06_ev": 3.23, "below_conduction_edge_in_hse06_ev": 0.98, "above_valence_edge_in_r2scan_ev": 2.46}, {"charges": "0/−1", "above_valence_edge_in_hse06_ev": 4.09, "below_conduction_edge_in_hse06_ev": 0.12, "above_valence_edge_in_r2scan_ev": 3.25}, {"charges": "−1/−2", "above_valence_edge_in_hse06_ev": 3.02, "below_conduction_edge_in_hse06_ev": 1.2, "above_valence_edge_in_r2scan_ev": 2.23}, {"charges": "0/−2", "above_valence_edge_in_hse06_ev": 3.56, "below_conduction_edge_in_hse06_ev": 0.66, "above_valence_edge_in_r2scan_ev": 2.74}], "vertical_levels": [{"from_charge": "+1", "to_charge": "+2", "above_valence_edge_in_hse06_ev": 1.89, "below_conduction_edge_in_hse06_ev": 2.33}, {"from_charge": "+1", "to_charge": "0", "above_valence_edge_in_hse06_ev": 3.96, "below_conduction_edge_in_hse06_ev": 0.26}, {"from_charge": "0", "to_charge": "+1", "above_valence_edge_in_hse06_ev": 2.4, "below_conduction_edge_in_hse06_ev": 1.82}, {"from_charge": "−1", "to_charge": "0", "above_valence_edge_in_hse06_ev": 1.54, "below_conduction_edge_in_hse06_ev": 2.67}, {"from_charge": "−1", "to_charge": "−2", "above_valence_edge_in_hse06_ev": 3.87, "below_conduction_edge_in_hse06_ev": 0.35}, {"from_charge": "−2", "to_charge": "−1", "above_valence_edge_in_hse06_ev": 2.15, "below_conduction_edge_in_hse06_ev": 2.06}], "u_by_charge_in_hse06_ev": {"+1": 0.26, "0": 0.86, "−1": -1.08}, "states_in_hse06": [{"charge": "+2", "unpaired_electrons": 0, "carriers": "on or beside the defect", "lowest_of_the_charges_tried_at_fermi_levels": "below 2.98 eV", "formation_energy_in_r2scan_ev": 2.15, "correction_included_in_hse06_ev": 0.2, "bonds_of_the_added_C": "O at 1.40, O at 1.40, Ti at 2.04, Ti at 2.15 Å", "new_bonds_between_anions": ["O8–C108 at 1.40 Å", "O53–C108 at 1.40 Å"], "other_minima": [{"uncorrected_energy_over_this_in_hse06_ev": 1.05, "unpaired_electrons": 2}], "unpaired_electrons_tried_in_either_method": [0, 2], "starts": {"HSE06": 3, "r²SCAN": 17}, "largest_force_ev_per_angstrom": 0.033, "relaxed_positions_of_atoms_that_moved_over_0.15_angstrom": {"O1": [2.91, 9.94, 5.45], "O2": [3.6, 8.38, 9.37], "O8": [7.61, 7.6, 4.94], "O13": [5.52, 8.2, 3.52], "O18": [10.16, 7.52, 5.69], "O22": [3.18, 7.29, 5.9], "O24": [3.53, 5.18, 4.73], "O26": [8.49, 9.21, 6.52], "O29": [3.44, 1.06, 7.72], "O39": [3.41, 6.12, 8.22], "O43": [0.59, 8.81, 4.23], "O47": [1.34, 7.68, 7.51], "O48": [5.53, 9.75, 10.23], "O49": [8.2, 4.5, 4.32], "O51": [6.03, 7.54, 8.77], "O53": [5.55, 7.28, 6.04], "O60": [3.08, 8.14, 3.29], "O62": [0.9, 8.61, 9.99], "O63": [8.41, 8.56, 2.94], "O67": [4.59, 9.47, 7.46], "O70": [4.15, 1.51, 4.83], "Ti74": [2.73, 5.39, 6.49], "Ti80": [4.62, 0.41, 6.14], "Ti83": [4.52, 7.66, 7.72], "Ti90": [1.64, 8.79, 5.84], "Ti97": [10.59, 8.67, 0.17], "Ti98": [10.38, 6.55, 7.28], "Ti99": [7.28, 5.26, 5.87], "Ti102": [1.91, 7.33, 9.28], "Ti103": [7.63, 8.23, 7.93], "Ti104": [4.33, 6.93, 4.38], "C108": [6.95, 7.26, 6.13]}}, {"charge": "+1", "unpaired_electrons": 1, "carriers": "on or beside the defect", "lowest_of_the_charges_tried_at_fermi_levels": "above 2.98 eV and below 3.23 eV", "formation_energy_in_r2scan_ev": 4.32, "correction_included_in_hse06_ev": 0.05, "bonds_of_the_added_C": "O at 1.31, Ti at 2.14, Ti at 2.16, Ti at 2.17 Å", "new_bonds_between_anions": ["O53–C108 at 1.31 Å"], "atoms_with_most_spin": [{"atom": "C108", "spin": 0.48}, {"atom": "O53", "spin": 0.13, "from_the_added_atom_angstrom": 1.3, "bonds": "C at 1.31, Ti at 1.98, Ti at 2.05 Å"}, {"atom": "Ti103", "spin": 0.11, "from_the_added_atom_angstrom": 2.1, "bonds": "O at 1.77, O at 1.90, O at 1.96, O at 1.96, C at 2.14 Å"}], "other_minima": [{"uncorrected_energy_over_this_in_hse06_ev": 0.1, "unpaired_electrons": 1}, {"uncorrected_energy_over_this_in_hse06_ev": 0.3, "unpaired_electrons": 1, "carriers": "some trapped elsewhere in the film"}], "unpaired_electrons_tried_in_either_method": [1, 3], "starts": {"HSE06": 3, "r²SCAN": 18}, "largest_force_ev_per_angstrom": 0.037, "relaxed_positions_of_atoms_that_moved_over_0.15_angstrom": {"O1": [3.09, 9.8, 5.49], "O2": [3.79, 8.39, 9.64], "O8": [8.28, 7.05, 4.56], "O16": [9.01, 5.24, 6.4], "O18": [10.48, 7.61, 6.13], "O22": [2.64, 7.03, 5.51], "O27": [0.5, 10.05, 6.52], "O37": [8.81, 7.06, 8.32], "O38": [0.65, 6.19, 8.97], "O39": [3.43, 6.09, 8.18], "O47": [2.27, 8.32, 7.68], "O49": [8.14, 4.36, 4.34], "O53": [5.04, 7.25, 6.07], "O60": [3.0, 8.13, 3.25], "O62": [0.87, 8.74, 9.95], "O67": [4.83, 9.48, 7.62], "O70": [4.14, 1.49, 4.86], "Ti74": [2.71, 5.32, 6.46], "Ti80": [4.6, 0.34, 6.15], "Ti83": [4.64, 7.68, 7.97], "Ti90": [1.74, 8.74, 5.98], "Ti98": [10.21, 6.34, 7.3], "Ti99": [7.25, 5.39, 5.77], "Ti102": [2.0, 7.52, 9.29], "Ti103": [7.48, 8.19, 7.95], "C108": [6.22, 7.1, 6.61]}}, {"charge": "0", "unpaired_electrons": 0, "carriers": "on or beside the defect", "lowest_of_the_charges_tried_at_fermi_levels": "above 3.23 eV and below 3.56 eV", "formation_energy_in_r2scan_ev": 6.78, "bonds_of_the_added_C": "O at 1.36, Ti at 2.04, Ti at 2.08, Ti at 2.10 Å", "new_bonds_between_anions": ["O53–C108 at 1.36 Å"], "unpaired_electrons_tried_in_either_method": [0, 2], "starts": {"HSE06": 1, "r²SCAN": 13}, "largest_force_ev_per_angstrom": 0.029, "relaxed_positions_of_atoms_that_moved_over_0.15_angstrom": {"O1": [3.07, 9.8, 5.49], "O2": [3.78, 8.37, 9.64], "O8": [8.29, 7.07, 4.56], "O13": [5.52, 8.15, 3.58], "O16": [9.0, 5.23, 6.39], "O18": [10.47, 7.6, 6.11], "O22": [2.62, 7.03, 5.51], "O27": [0.49, 10.05, 6.51], "O37": [8.79, 7.03, 8.29], "O38": [0.64, 6.18, 8.98], "O39": [3.42, 6.07, 8.17], "O47": [2.21, 8.3, 7.68], "O49": [8.13, 4.38, 4.34], "O53": [5.03, 7.35, 6.02], "O60": [3.02, 8.15, 3.25], "O62": [0.87, 8.73, 9.96], "O67": [4.8, 9.46, 7.63], "O70": [4.13, 1.48, 4.88], "Ti74": [2.69, 5.31, 6.45], "Ti80": [4.59, 0.31, 6.16], "Ti83": [4.66, 7.61, 7.93], "Ti90": [1.72, 8.73, 5.97], "Ti98": [10.19, 6.34, 7.31], "Ti102": [2.0, 7.51, 9.29], "Ti103": [7.44, 8.15, 7.89], "Ti104": [4.14, 6.91, 4.33], "C108": [6.21, 7.11, 6.65]}}, {"charge": "−1", "unpaired_electrons": 1, "carriers": "on or beside the defect", "formation_energy_in_r2scan_ev": 10.03, "correction_included_in_hse06_ev": 0.02, "bonds_of_the_added_C": "Ti at 1.95, Ti at 1.99, Ti at 2.04 Å", "atoms_with_most_spin": [{"atom": "C108", "spin": 0.67}], "other_minima": [{"uncorrected_energy_over_this_in_hse06_ev": -0.3, "unpaired_electrons": 1, "carriers": "some trapped elsewhere in the film"}], "unpaired_electrons_tried_in_either_method": [1], "starts": {"HSE06": 2, "r²SCAN": 13}, "largest_force_ev_per_angstrom": 0.027, "relaxed_positions_of_atoms_that_moved_over_0.15_angstrom": {"O49": [8.18, 4.43, 4.39]}}, {"charge": "−2", "unpaired_electrons": 0, "lowest_of_the_charges_tried_at_fermi_levels": "above 3.56 eV", "formation_energy_in_r2scan_ev": 12.25, "correction_included_in_hse06_ev": 0.12, "bonds_of_the_added_C": "Ti at 1.89, Ti at 1.90, Ti at 1.93 Å", "other_minima": [{"uncorrected_energy_over_this_in_hse06_ev": 0.72, "unpaired_electrons": 2, "carriers": "some trapped elsewhere in the film"}], "unpaired_electrons_tried_in_either_method": [0, 2], "starts": {"HSE06": 2, "r²SCAN": 11}, "largest_force_ev_per_angstrom": 0.021, "relaxed_positions_of_atoms_that_moved_over_0.15_angstrom": {"O37": [9.15, 7.03, 8.48], "O49": [8.16, 4.44, 4.37]}}]}